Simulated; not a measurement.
{"formula": "Sc2FePdC", "space_group": "P4/mmm", "property": "magnetic moments under pressure", "method": {"name": "r²SCAN, from cells of slightly less and more volume with the shape and atoms relaxed, at 0 K", "program": "dft", "known_error": "In our tests of r²SCAN on three strongly magnetic metals, the net moment's fall with pressure was within 12% of the measured one in two of them, but three times too small in YFe₂, and in 29 crystals whose d ln m/d ln V was 1 or more, another meta-GGA found no magnetic order in half, and typically differed by a factor of two in the rest."}, "notes": ["The remaining notes are on the crystal's structure and ground state.", "r²SCAN puts the magnetic metals Cr, Fe and Co too low in energy beside many of their compounds, so one that has been made can seem unstable, most of all where that element is among its competing phases.", "r²SCAN can give a metal moments that are too large, or that the real one lacks, and can choose the wrong order."], "structure": {"cell": {"a": 4.561, "c": 3.651}, "sites": [["Sc", "2e", 0, 0.5, 0.5], ["Fe", "1a", 0, 0, 0], ["Pd", "1c", 0.5, 0.5, 0], ["C", "1b", 0, 0, 0.5]], "relaxed_in": "r²SCAN", "starting_structure": "a calculated one from the Alexandria database"}, "values": {"log_moment_slope_with_log_volume": 1.23, "hydrostatic_bulk_modulus_GPa": 126}, "ground_state": {"method": "r²SCAN", "program": "dft", "energy_above_hull_meV_per_atom": 50, "magnetic_order": "antiferromagnetic"}, "notes_on_the_results": {"notes": ["With 2% less and more volume (steps of 0.02 in ln V), and the shape and atoms relaxed, in the same magnetic order, the pressure changes by +2.62 and −2.41 GPa, which is a bulk modulus of 126 GPa. Each 1% of volume changes a by 0.36% and c by 0.28%.", "The integral of the spin density's size, which is 0.56 μB per atom, changes by −2.53% when squeezed and by +2.41% when stretched, so d ln m/d ln V is 1.23."]}, "run_times": {"this_property": ["r²SCAN relaxation in a fixed cell, 5 runs (10 atoms, 576 k-points, spin-polarised, 1 step): 14 to 16 s each on 16 vCPUs (AMD EPYC), summing to 76 s."]}}